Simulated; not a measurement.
{"formula": "Ba5Ga6O14", "space_group": "Cmc2_1", "property": "electric field gradients and quadrupole couplings", "method": {"name": "r²SCAN", "program": "dft", "known_error": "In our tests on 74 crystals, 83 quadrupole couplings of various elements lay typically 10% from the measured ones, and within 25% four times in five, though small ones can be far off."}, "notes": ["The gradients are for atoms at rest. Vzz is the tensor's principal value of largest size. A coupling is the size of eQVzz/h, for the isotope's tabulated quadrupole moment Q (Stone, IAEA, INDC(NDS)-0833, 2021). A site's number counts its element's sites in the structure's order.", "The remaining notes are on the crystal's structure and ground state.", "The gap in r²SCAN is typically 20 to 30% too narrow, by our tests."], "caution": "Some of these results are doubtful; see the notes after them.", "values": {"sites": {"Ba1": {"Vzz_1e21_V_per_m2": -9.98, "asymmetry": 0.25, "isotope": "137Ba", "quadrupole_coupling_size_MHz": 56.9, "highest_NQR_line_MHz": 28.8}, "Ba2": {"Vzz_1e21_V_per_m2": 13.3, "asymmetry": 0.64, "isotope": "137Ba", "quadrupole_coupling_size_MHz": 75.7, "highest_NQR_line_MHz": 40.3}, "Ba3": {"Vzz_1e21_V_per_m2": 17.4, "asymmetry": 0.57, "isotope": "137Ba", "quadrupole_coupling_size_MHz": 99.3, "highest_NQR_line_MHz": 52.3}, "Ga1": {"Vzz_1e21_V_per_m2": -5.91, "asymmetry": 0.45, "Vzz_axis": "towards a neighbouring O", "isotope": "69Ga", "quadrupole_coupling_size_MHz": 24.5, "highest_NQR_line_MHz": 12.6}, "Ga2": {"Vzz_1e21_V_per_m2": 6.16, "asymmetry": 0.93, "Vzz_axis": "along b", "isotope": "69Ga", "quadrupole_coupling_size_MHz": 25.5, "highest_NQR_line_MHz": 14.4}, "Ga3": {"Vzz_1e21_V_per_m2": -6.99, "asymmetry": 0.48, "Vzz_axis": "at 19° to its shortest bond (to O)", "isotope": "69Ga", "quadrupole_coupling_size_MHz": 28.9, "highest_NQR_line_MHz": 15.0}, "Ga4": {"Vzz_1e21_V_per_m2": 4.03, "asymmetry": 0.62, "Vzz_axis": "at 69° to its shortest bond (to O)", "isotope": "69Ga", "quadrupole_coupling_size_MHz": 16.6, "highest_NQR_line_MHz": 8.83}, "O1": {"Vzz_1e21_V_per_m2": 7.13, "asymmetry": 0.87, "isotope": "17O", "quadrupole_coupling_size_MHz": 4.41, "highest_NQR_line_MHz": 1.19}, "O2": {"Vzz_1e21_V_per_m2": 6.84, "asymmetry": 0.08, "isotope": "17O", "quadrupole_coupling_size_MHz": 4.23, "highest_NQR_line_MHz": 1.27}, "O3": {"Vzz_1e21_V_per_m2": 8.33, "asymmetry": 0.22, "isotope": "17O", "quadrupole_coupling_size_MHz": 5.15, "highest_NQR_line_MHz": 1.53}, "O4": {"Vzz_1e21_V_per_m2": 7.37, "asymmetry": 0.03, "isotope": "17O", "quadrupole_coupling_size_MHz": 4.56, "highest_NQR_line_MHz": 1.37}, "O5": {"Vzz_1e21_V_per_m2": 8.23, "asymmetry": 0.64, "isotope": "17O", "quadrupole_coupling_size_MHz": 5.09, "highest_NQR_line_MHz": 1.43}, "O6": {"Vzz_1e21_V_per_m2": 7.31, "asymmetry": 0.93, "isotope": "17O", "quadrupole_coupling_size_MHz": 4.53, "highest_NQR_line_MHz": 1.21}, "O7": {"Vzz_1e21_V_per_m2": 7.13, "asymmetry": 0.2, "isotope": "17O", "quadrupole_coupling_size_MHz": 4.41, "highest_NQR_line_MHz": 1.31}, "O8": {"Vzz_1e21_V_per_m2": 6.6, "asymmetry": 0.99, "isotope": "17O", "quadrupole_coupling_size_MHz": 4.09, "highest_NQR_line_MHz": 1.08}, "O9": {"Vzz_1e21_V_per_m2": 7.65, "asymmetry": 0.6, "isotope": "17O", "quadrupole_coupling_size_MHz": 4.74, "highest_NQR_line_MHz": 1.34}}}, "structure": {"cell": {"a": 12.083, "b": 11.72, "c": 11.445}, "sites": [["Ba", "4a", 0, 0.0113, 0], ["Ba", "8b", 0.1433, 0.3345, 0.0407], ["Ba", "8b", 0.1539, 0.3652, 0.4706], ["Ga", "4a", 0, 0.1987, 0.2796], ["Ga", "4a", 0, 0.4922, 0.7584], ["Ga", "8b", 0.1364, 0.1545, 0.7362], ["Ga", "8b", 0.2413, 0.0959, 0.2573], ["O", "4a", 0, 0.1615, 0.6653], ["O", "4a", 0, 0.1936, 0.1234], ["O", "4a", 0, 0.355, 0.3132], ["O", "4a", 0, 0.494, 0.5995], ["O", "8b", 0.128, 0.4428, 0.8367], ["O", "8b", 0.127, 0.1434, 0.3569], ["O", "8b", 0.1504, 0.151, 0.8935], ["O", "8b", 0.2056, 0.0261, 0.6616], ["O", "8b", 0.2183, 0.2764, 0.6709]], "relaxed_in": "r²SCAN", "starting_structure": "a calculated one from the Materials Project"}, "ground_state": {"method": "r²SCAN", "program": "dft", "energy_above_hull_meV_per_atom": 42, "magnetic_order": "none"}, "notes_on_the_results": {"notes": ["By Löwdin's projections, Ga1's p orbital along the axis of Vzz holds 0.46 electrons, and the two across it 0.43 each on average; Ga2's p orbital along the axis of Vzz holds 0.41 electrons, and the two across it 0.44 each on average; Ga3's p orbital along the axis of Vzz holds 0.45 electrons, and the two across it 0.42 each on average. These counts move charge from anions to cations, so they compare only between sites with like neighbours, and to about 0.03 electron. In our tests an imbalance of under 0.2 electron followed the gradient poorly.", "Where the asymmetry is near 1, Vzz's sign and axis say little."]}, "run_times": {"this_property": ["r²SCAN single point with electric field gradients (50 atoms, 60 k-points): 41 s on 16 vCPUs (AMD EPYC).", "r²SCAN single point (50 atoms, 60 k-points): 68 s on 16 vCPUs (AMD EPYC).", "Together these used 29 vCPU-minutes."]}}